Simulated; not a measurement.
{"subject": "Segregation of H as an interstitial to the coincidence interface of B20 CoSi(001) with Ru(0001)", "series": ["Guests as interstitials at the coincidence interface of B20 CoSi(001) with Ru(0001), in which the guest changes", "H as an interstitial at the interfaces of CoSi (B20), in which the other material or the faces that meet changes"], "method": "Plane-wave PAW r²SCAN, at a cutoff of 510 eV, with no spin–orbit coupling, zero-point energy or entropy. The periodic cell has 180 sites and one guest for every 0.96 nm² of the interface, 9.8 Å from its images. Its size is fixed, and its second interface, whose atoms are held, is 13.6 Å away across the CoSi. The learned potential PET-MAD proposed forms at the interface from 78 starts. r²SCAN relaxed 15 of those forms, mostly the likeliest to be lowest. The perfect crystal, in a cell of 128 sites, was searched likewise. Throughout, the perfect crystal included, the guest is an added atom. It may prefer another sort of site, which isn't compared here. A guest beside a vacancy wasn't tried, and a large one may lie lower there. Nor was it tried on the sites of the Ru or inside that, where it may lie lower. Relaxations ran to 0.015 eV/Å, looser than the program's default, on 4 k-points with a Gaussian smearing of 0.25 eV. Each energy is a single point on 26 k-points, at a smearing of 0.15 eV, with a search for lower electronic states, extrapolated to no smearing. In those the program solves a few k-points and interpolates to the rest, which isn't its default, and the search's trials take a coarser mesh. The other cells' meshes are about as dense. The other methods are such single points on r²SCAN's lowest structures, scaled to their own volume of CoSi: PBEsol (480 eV, lengths × 1.0007) and RPBE (480 eV, lengths × 1.0174). Neighbours are an element's atoms up to 1.25 times as far as its nearest. A segregation energy is a form's energy less that of the guest's lowest form in the perfect crystal, so a negative one means that the interface binds it. Whether the guest would dissolve or precipitate isn't tested.", "known_errors": "In our tests on 6 cases at interfaces, twice the area moved the lowest segregation energy by 0.04 eV on average (8% of the mean size, and at most 0.11 eV), and the change in the work of separation by 0.07 eV on average (8% of the mean size, and at most 0.18 eV). Harder searches on other potentials found a form over 0.05 eV lower, in the bulk or at the interface, in none of 20 random cases, and on the faces in 4 of 20. None of those tests had a compound wire or SiO2. An added guest in a conducting compound has many forms. ", "lab_check": "Too few measurements could be compared to pass or fail our segregation energies at interfaces. Against the only one, a loosely measured enthalpy at Al's interface with Al₂O₃, r²SCAN bound the guest too weakly, by 57% of the measured size.", "clean_interface": {"method": "r²SCAN", "surface_cells_of_wire_and_partner": [5, 15], "angle_between_their_shortest_lattice_vectors_deg": 11.6, "wire_strain_percent": 0, "partner_principal_strains_percent": [2.5, -1.4], "wire_thickness_A": 13.6, "partner_thickness_A": 8.5, "wire_atoms_in_a_full_layer": 20, "wire_atoms_added_at_the_interface": 0, "wires_outer_layers": [{"atoms": 20, "spacing_from_the_partners_first_layer_A": 2.33}], "pairs_across_the_interface": {"Co-Ru": {"shortest_A": 2.32, "within_3.26_A": {"pairs_per_nm2": 27.1, "mean_A": 2.82}}, "Si-Ru": {"shortest_A": 2.28, "within_3.08_A": {"pairs_per_nm2": 25.0, "mean_A": 2.67}}}, "work_of_separation_J_m2": 3.57, "work_of_parting_one_layer_within_the_wire_J_m2": 3.4, "doubts": ["Some of these results are doubtful; see the notes after them."], "found_by": "learned potentials' searches over translations and the number of the wire's formula units, with the lowest forms relaxed in r²SCAN. The orientation and termination were chosen, and the interface was kept sharp.", "notes_on_the_results": {"doubts": ["It has an electronic state 0.23 eV a cell below the one in which it was relaxed."]}}, "doubts": ["Some of these results are doubtful; see the notes after them."], "in_the_perfect_crystal": [{"form": "interstitial", "r²SCAN": {"nearest_site_of_the_clean_cell_A": 1.65, "guest_to_neighbours_A": {"Co": [1.65, 1.65, 1.65], "Si": [2.07, 2.07, 2.07, 2.31]}, "guest_Voronoi_volume_A3": 6.2, "largest_move_of_the_host_A": 0.09, "guest_Bader_charge_e": -0.28}}, {"form": "interstitial", "r²SCAN": {"nearest_site_of_the_clean_cell_A": 1.39, "guest_to_neighbours_A": {"Co": [1.44], "Si": [1.76, 1.76, 1.76]}, "guest_Voronoi_volume_A3": 6.5, "largest_move_of_the_host_A": 0.14, "guest_Bader_charge_e": -0.65, "above_the_lowest_eV": 1.13}}], "at_the_interface": [{"form": "interstitial, 1.8 Å from the plane, towards the Ru", "such_places_per_nm2": 1.04, "r²SCAN": {"nearest_site_of_the_clean_cell_A": 1.8, "guest_to_neighbours_A": {"Ru": [1.87, 1.9, 1.9, 1.95, 2.05, 2.17]}, "guest_Voronoi_volume_A3": 7.7, "largest_move_of_the_host_A": 0.09, "guest_Bader_charge_e": -0.23, "segregation_energy_eV": -0.75}}, {"form": "interstitial, on the plane", "such_places_per_nm2": 1.04, "r²SCAN": {"nearest_site_of_the_clean_cell_A": 1.79, "guest_to_neighbours_A": {"Co": [1.81], "Ru": [1.83, 1.85, 1.88], "Si": [2.44, 2.67, 2.82, 2.94]}, "guest_Voronoi_volume_A3": 8.2, "largest_move_of_the_host_A": 0.09, "guest_Bader_charge_e": -0.24, "segregation_energy_eV": -0.62}}, {"form": "interstitial, on the plane", "such_places_per_nm2": 1.04, "r²SCAN": {"nearest_site_of_the_clean_cell_A": 1.78, "guest_to_neighbours_A": {"Ru": [1.84, 1.84, 1.86], "Co": [2.04, 2.28], "Si": [2.34, 2.5, 2.84]}, "guest_Voronoi_volume_A3": 8.2, "largest_move_of_the_host_A": 0.1, "guest_Bader_charge_e": -0.21, "segregation_energy_eV": -0.62}}, {"form": "interstitial, 1.9 Å from the plane, towards the Ru", "such_places_per_nm2": 1.04, "r²SCAN": {"nearest_site_of_the_clean_cell_A": 1.68, "guest_to_neighbours_A": {"Ru": [1.81, 1.88, 1.89, 1.96, 1.99, 2.23]}, "guest_Voronoi_volume_A3": 7.5, "largest_move_of_the_host_A": 0.14, "guest_Bader_charge_e": -0.22, "segregation_energy_eV": -0.6}}, {"form": "interstitial, on the plane", "such_places_per_nm2": 1.04, "r²SCAN": {"nearest_site_of_the_clean_cell_A": 1.73, "guest_to_neighbours_A": {"Co": [1.76], "Ru": [1.79, 1.83, 2.08]}, "guest_Voronoi_volume_A3": 8.6, "largest_move_of_the_host_A": 0.18, "guest_Bader_charge_e": -0.22, "segregation_energy_eV": -0.57}}, {"form": "interstitial, on the plane", "such_places_per_nm2": 1.04, "r²SCAN": {"nearest_site_of_the_clean_cell_A": 1.73, "guest_to_neighbours_A": {"Ru": [1.82, 1.83, 1.85], "Co": [2.04, 2.15], "Si": [2.37, 2.59, 2.73]}, "guest_Voronoi_volume_A3": 7.9, "largest_move_of_the_host_A": 0.09, "guest_Bader_charge_e": -0.21, "segregation_energy_eV": -0.53}}], "lowest_form": {"segregation_energy_eV": {"r²SCAN": -0.75, "PBEsol": -0.71, "RPBE": -0.72}, "agreement": "The methods agree on the sign. In r²SCAN, PBEsol and RPBE the interface binds the guest. They span 0.04 eV, or 5% of the largest."}, "cohesion": {"method": "The cell is parted between its two materials by 13 Å of vacuum, with a dipole correction, and relaxed. The change in the work of separation is the guest's energy on the faces less that in its lowest form at the interface (Rice and Wang's measure), so a positive one strengthens it and a negative one embrittles it. This is ideal brittle parting, with no plasticity, and it matters only as far as the guest gathers there. r²SCAN relaxed 9 of the potential's forms on the faces. The two materials stay joined at the cell's second interface.", "lab_check": "This sort missed its lab check, of the sign of a guest's effect on adhesion. With the guest in the lowest form that counted on either face, r²SCAN (in some cases r²SCAN+rVV10) had the right sign in 12 of 13 cases where it lowers a measured adhesion, and in 6 of 11 where it raises one (3 of 11 before we found values on oxides' faces unsound, and stopped counting them). With the guest kept on the wire's face those were 9 of 13 and 9 of 11. Most of the measurements are loose, and a bare face can be far more reactive than a real one.", "doubts": ["Some of these results are doubtful; see the notes after them."], "with_the_guest_on_the_face_of_the_wire": {"form": "added, 1.1 Å beyond the outermost plane of the face of CoSi", "r²SCAN": {"guest_to_neighbours_A": {"Co": [1.66], "Si": [1.67]}, "largest_move_of_the_host_A": 0.11, "guest_Bader_charge_e": -0.57, "change_in_work_function_eV": -0.06, "segregation_energy_eV": -1.24}, "change_in_work_of_separation_eV_per_guest": {"r²SCAN": -0.49, "PBEsol": -0.27, "RPBE": -0.36}, "at_this_coverage": {"r²SCAN": {"J_m2": -0.08, "percent_of_the_clean_work": -2.3}}, "agreement": "The methods agree on the sign. In r²SCAN, PBEsol and RPBE it lowers the work of this parting, which isn't the easiest. They span 0.22 eV, or 45% of the largest."}, "with_the_guest_on_the_face_of_the_other_material": {"form": "added, 1.0 Å beyond the outermost plane of the face of Ru", "r²SCAN": {"guest_to_neighbours_A": {"Ru": [1.89, 1.89, 1.9]}, "largest_move_of_the_host_A": 0.03, "guest_Bader_charge_e": -0.29, "change_in_work_function_eV": 0.02, "segregation_energy_eV": -1.53}, "change_in_work_of_separation_eV_per_guest": {"r²SCAN": -0.78, "PBEsol": -0.71, "RPBE": -0.69}, "at_this_coverage": {"r²SCAN": {"J_m2": -0.13, "percent_of_the_clean_work": -3.6}}, "agreement": "The methods agree on the sign. In r²SCAN, PBEsol and RPBE it lowers the work of separation of the interface. They span 0.09 eV, or 12% of the largest."}, "notes_on_the_results": {"doubts": ["In r²SCAN and RPBE, on the faces, the cell without the guest is magnetic, which may be an artefact.", "The clean CoSi parts more easily within itself, so this isn't where the joint would break, and its own atoms may also gain by staying on the other face."]}}, "structure": {"about": "The lowest form at the interface, relaxed in r²SCAN, in Å, from the guest outwards. The interface is normal to z.", "cell": [[8.764, 4.382, 0.0], [-4.382, 8.764, 0.0], [-0.445, -0.532, 22.014]], "atoms": "H 0.00 0.00 0.00; Ru 0.35 1.55 -1.00; Ru 0.92 -1.24 -1.10; Ru -1.69 -0.27 -0.83; Ru 1.41 0.35 1.29; Ru -0.62 -1.44 1.32; Ru -1.23 1.25 1.27; Ru 3.03 0.62 -0.75; Ru 1.97 -2.25 1.29; Ru -1.13 -2.97 -0.70; Ru 0.78 2.96 1.23; Si 1.96 -0.07 -2.81; Ru -2.35 2.41 -0.76; Ru -3.30 -0.54 1.21; Co -0.24 -0.16 -3.66; Ru 0.92 -1.10 3.43; Ru 0.33 1.50 3.42; Co -1.45 1.95 -2.91; Ru -1.76 -0.22 3.36; Si -2.59 -0.15 -2.91; Co -1.62 -2.21 -2.85; Ru 1.42 -3.74 -0.78; Ru 2.39 3.23 -0.71; Ru 3.58 -1.96 -0.70; Si 0.68 2.12 -3.51; Si 0.58 -2.32 -3.41; Ru -0.24 4.13 -0.95; Ru 3.49 2.09 1.33; Ru -0.04 -4.06 1.38; Ru 4.02 -0.51 1.42; Ru -2.71 -3.13 1.27; Ru -3.79 -2.01 -1.02; Ru -1.82 3.88 1.24; Co 2.86 2.07 -2.83; Ru -4.37 0.65 -1.00; Ru 2.90 0.65 3.42; Ru -3.89 2.08 1.25; Ru -1.17 -2.88 3.43; Co 2.77 -2.45 -2.82; Ru -2.30 2.40 3.34; Ru 2.37 3.27 3.32; Ru 3.52 -2.03 3.38; Ru 1.53 -3.75 3.40; Ru -0.28 4.11 3.37; Co 1.93 0.77 -4.94; Si -3.70 2.06 -3.28; Si -1.58 -1.42 -5.01; Ru -3.75 -2.00 3.43; Co 4.15 -0.20 -3.54; Si 1.94 4.30 -2.78; Si -2.30 4.10 -2.81; Ru -4.34 0.60 3.36; Ru 5.49 -0.25 -0.74; Ru -0.58 -5.52 -0.86; Co -2.49 0.81 -4.97; Co -0.22 4.23 -3.71; Ru -0.70 -1.36 5.42; Si -3.79 -2.30 -3.55; Ru 2.86 4.77 1.27; Ru 4.61 -3.18 1.28; Si -2.26 -4.48 -2.80; Ru -1.27 1.26 5.49; Si -0.22 0.75 -5.77; Co -0.17 -4.57 -3.62; Si 2.81 -1.47 -4.93; Ru 1.41 0.37 5.72; Co -4.69 -0.14 -3.72; Si -1.59 2.93 -5.01; Co 0.67 -1.40 -5.83; Ru 1.75 5.90 -0.80; Ru 0.89 3.05 5.40; Ru -2.10 -5.77 1.29; Ru 1.97 -2.25 5.53; Si 5.00 -2.32 -3.18; Co 1.91 -3.62 -4.92; Si 2.77 2.94 -5.00; Ru -3.30 -0.50 5.53; Ru -3.11 -4.60 3.44; Ru -0.55 -5.54 3.43; Co -2.45 -3.59 -4.92; Co 0.66 3.00 -5.86; Ru -0.01 -3.94 5.49; Ru 3.38 2.15 5.46; Ru 4.07 -0.56 5.39; Si -0.21 -3.64 -5.77; Co -5.86 2.06 -2.91; Ru -3.78 2.03 5.41; Ru -2.69 -3.13 5.65; Ru 1.77 5.94 3.35; Ru -1.86 3.86 5.60; Co -3.74 -1.40 -5.86; Si 4.16 0.73 -5.74; Co 1.89 5.21 -4.94; Si 1.97 -0.08 -7.16; Si -4.62 0.77 -5.79; Si -0.56 0.18 7.47; Si -2.42 -0.07 -7.18; Co -3.72 3.00 -5.88; Co -1.53 2.06 -7.13; Co -1.54 -2.32 -7.11; Ru 2.77 4.75 5.40; Si -0.22 5.15 -5.79; Ru 4.64 -3.12 5.41; Co 0.29 -1.99 7.54; Si -1.59 -5.81 -4.99; Co 5.04 -1.38 -5.85; Co 0.18 2.39 7.50; Co 2.84 2.06 -7.11; Co 2.84 -2.31 -7.11; Co -0.27 -0.13 -8.03; Si 0.60 2.11 -7.99; Si 0.60 -2.27 -7.97; Si 3.65 0.37 7.48; Ru -2.16 -5.77 5.73; Si -1.98 -1.90 7.96; Si -2.03 2.47 7.92; Co 1.52 0.30 8.41; Si 1.97 4.32 -7.17; Si -0.82 -4.07 7.62; Si 2.37 2.45 7.99; Si -2.41 4.31 -7.18; Si 2.42 -1.96 8.18; Co -2.84 0.34 8.27; Si -2.42 -4.45 -7.16; Co -4.13 -1.90 7.56; Si -0.64 4.67 7.46; Si -4.93 0.31 7.44; Co 4.60 -1.87 7.52; Co 4.10 -0.13 -8.03; Co -4.27 2.63 7.54; Si -3.78 2.12 -7.99; Co -0.27 4.26 -8.04; Si -3.79 -2.27 -7.98; Co -0.28 -4.51 -8.04; Co -4.66 -0.12 -8.04; Co 1.54 -4.10 8.32; Co -5.93 2.08 -7.13; Co 1.91 0.79 -9.30; Co 1.51 4.65 8.23; Si -1.60 -1.44 -9.35; Co -0.72 -0.69 9.59; Co -2.47 0.79 -9.32; Si 4.98 -2.26 -7.98; Co -2.93 -4.06 8.36; Si 0.14 1.56 9.66; Si 2.80 -1.45 -9.35; Si -1.59 2.93 -9.37; Si 0.17 -2.82 9.68; Co 1.92 -3.59 -9.31; Si 2.78 2.94 -9.36; Si -0.23 0.74 -10.18; Co -2.47 -3.59 -9.30; Co -0.71 3.70 9.57; Co 3.66 -0.64 9.62; Co 0.65 -1.40 -10.21; Si -2.04 -6.34 8.22; Si 1.53 -0.62 10.48; Si -4.21 1.59 9.63; Co 0.65 2.99 -10.24; Si -0.22 -3.63 -10.15; Co -1.98 1.52 10.51; Si -2.86 -0.61 10.41; Co 1.92 5.18 -9.32; Co -5.11 -0.63 9.57; Si -4.24 -2.78 9.67; Co -0.74 -5.02 9.67; Co 2.41 1.53 10.54; Co -3.73 -1.38 -10.22; Si 4.16 0.75 -10.16; Si 4.55 -2.81 9.64; Co -1.98 -2.85 10.54; Si -1.59 -5.83 -9.37; Co 2.42 -2.87 10.52; Si 1.53 3.76 10.41; Si -4.60 0.75 -10.19; Co -3.73 2.98 -10.23; Si -0.22 5.12 -10.19; Si -2.84 3.75 10.43; Co 5.03 -1.40 -10.23; Si -2.88 -4.98 10.47; Co -6.37 1.52 10.50"}, "notes_on_the_results": {"doubts": ["r²SCAN gives CoSi moments here that are probably that functional's error, and which have moved its values at such interfaces by up to about 30%. So the other methods are the better guide.", "In its lowest form at the interface the guest has slipped into or just under the first layer of the Ru, and deeper places there may be lower still.", "In r²SCAN, at the interface, the cell without the guest is magnetic, which may be an artefact."]}, "run_times": ["relaxations with the learned potential PET-MAD, which propose the guest's sites, 4 runs (128 to 180 atoms): 167 to 348 s each on 16 vCPUs (AMD EPYC, Intel Xeon).", "r²SCAN relaxation, 21 runs (128 to 181 atoms): 131 to 1,221 s each on 8 vCPUs (AMD EPYC, Intel Xeon).", "r²SCAN single point, with a search for lower electronic states, in the DFT code, 3 runs (128 to 180 atoms): 32 to 241 s each on one H200.", "r²SCAN single point, with a search for lower electronic states, in the DFT code, 2 runs (129 atoms): 524 to 620 s each on 16 vCPUs (AMD EPYC).", "PBEsol stresses of the perfect crystal, for its lattice, in the DFT code (8 atoms): 11 s on 16 vCPUs (AMD EPYC).", "PBEsol single point, with a search for lower electronic states, in the DFT code (129 atoms): 245 s on 16 vCPUs (Intel Xeon).", "PBEsol single point, with a search for lower electronic states, in the DFT code (128 atoms): 21 s on one H200.", "RPBE stresses of the perfect crystal, for its lattice, in the DFT code (8 atoms): 11 s on 16 vCPUs (AMD EPYC).", "RPBE single point, with a search for lower electronic states, in the DFT code (129 atoms): 238 s on 16 vCPUs (AMD EPYC).", "RPBE single point, with a search for lower electronic states, in the DFT code, 3 runs (128 to 181 atoms): 24 to 33 s each on one H100.", "r²SCAN single point, with a search for lower electronic states, in the DFT code, in which at least one calculation stopped for want of memory (180 atoms): 9,975 s on 16 vCPUs (AMD EPYC).", "r²SCAN single point, with a search for lower electronic states, in the DFT code, 6 runs (181 atoms): 60 to 72 s each on one H100.", "PBEsol single point, with a search for lower electronic states, in the DFT code, 2 runs (180 to 181 atoms): 25 to 28 s each on one H100.", "r²SCAN relaxation (180 atoms): 33 s on one H200.", "r²SCAN relaxation, 10 runs (180 to 181 atoms): 858 to 3,795 s each on 16 vCPUs (AMD EPYC, Intel Xeon, Intel Xeon 6975P-C).", "r²SCAN single point, with a search for lower electronic states, in the DFT code, 3 runs (181 atoms): 1,639 to 5,577 s each on 32 vCPUs (AMD EPYC, Intel Xeon).", "PBEsol single point, with a search for lower electronic states, in the DFT code, 3 runs (180 to 181 atoms): 664 to 1,517 s each on 32 vCPUs (Intel Xeon).", "RPBE single point, with a search for lower electronic states, in the DFT code, 3 runs (180 to 181 atoms): 2,404 to 7,180 s each on 32 vCPUs (Intel Xeon)."]}